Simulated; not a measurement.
{"formula": "Cu2Al2Se3S", "space_group": "C2", "property": "point defect", "of": {"defect": "Se vacancy", "site": ["Se", "2a", 0, 0.7332, 0]}, "method": {"name": "r²SCAN supercell at one k-point, searched from several starting structures in PBEsol, corrected for its size, and set against HSE06's band edges", "program": "VASP 6.6.1, with our DFT code for the band edges and the permittivity, and pydefect 0.10.1 for the correction", "known_error": "Seven anion vacancies' levels were 0.6 eV from measured ones on average; formation energies were 0.5 eV off for Schottky and Frenkel pairs, nearly all in halides, and a like calculation of neutral oxygen vacancies was 0.8 eV off."}, "notes": ["The remaining notes are on the crystal's structure and ground state.", "r²SCAN puts Cu's and Ag's filled d levels too high, so such a compound's gap is typically 0.6 to 1.1 eV too narrow, and can close."], "caution": "Some of these results are doubtful; see the notes after them.", "structure": {"cell": {"a": 12.183, "b": 5.52, "c": 5.516, "beta": 116.53}, "sites": [["Cu", "4c", 0.1179, 0, 0.8519], ["Al", "4c", 0.1227, 0.4793, 0.3787], ["Se", "2a", 0, 0.7332, 0], ["Se", "4c", 0.2502, 0.7341, 0.7502], ["S", "2b", 0, 0.2471, 0.5]], "relaxed_in": "r²SCAN", "starting_structure": "a calculated one from the Open Quantum Materials Database"}, "values": {"host_band_gap_eV": 2.46, "stable_charges": [2, 0, -1, -2], "transition_levels": [{"charges": "+2/0", "above_valence_band_eV": 0.58, "below_conduction_band_eV": 1.88}, {"charges": "0/-1", "above_valence_band_eV": 1.71, "below_conduction_band_eV": 0.76}, {"charges": "-1/-2", "above_valence_band_eV": 2.06, "below_conduction_band_eV": 0.4}], "formation_energy_with_fermi_level_at_valence_band_top_eV": {"+2": 1.28, "+1": 2.72, "0": 2.44, "-1": 4.15, "-2": 6.21, "-3": 9.59}, "formation_energy_with_fermi_level_in_mid_gap_eV": 2.44, "growth_for_these_energies": {"favours_the_defect": "most", "chemical_potentials_from_elements_at_0_K_eV": {"Se": -0.99}, "in_equilibrium_with": ["elemental Cu", "solid CuAlS₂ from the Materials Project", "solid CuAl₅Se₈ (structure by analogy)"]}, "opposite_growth": {"chemical_potentials_from_elements_at_0_K_eV": {"Se": 0.0}, "in_equilibrium_with": ["elemental Se"], "adds_to_formation_energy_eV": 0.99}, "unpaired_electrons": {"+2": 0, "0": 0, "-1": 1, "-2": 0}, "capture_of_a_carrier": {"charge_before": -1, "captures": "hole", "zero_phonon_line_eV": 1.71, "relaxation_energy_eV": 0.21, "mean_phonon_energy_meV": 28, "huang_rhys_factor": 7.5, "classical_barrier_to_nonradiative_capture_eV": 2.71, "emission_peak_if_radiative_eV": 1.5, "emission_width_at_300_K_eV": 0.25}}, "ground_state": {"method": "r²SCAN", "program": "our DFT code", "energy_above_hull_meV_per_atom": 4, "magnetic_order": "none"}, "notes_on_the_results": {"notes": ["Charges from +2 to −4 were calculated, in a supercell of 48 atoms whose images lie 10.3 Å apart. There, at one mean-value k-point, away from Γ, VASP relaxed 22 defect structures with PBEsol, and then, with r²SCAN, the best at each charge that the defect held. A relaxation stops, often at its first step in the second functional, once it is predicted to gain under 4 meV more in the first or 8 meV in the second, and that gain is counted. One that runs out of steps may have up to 50 meV left. The size correction (after Kumagai and Oba) uses a static permittivity of 8.5 to 8.9 by axis. Of two sites it is on the one that is lowest at a charge of +2, by 0.15 eV in PBEsol. Its other charges were started only there, and on another site its levels may differ.", "Aligned by the mean electrostatic potential, HSE06's valence-band top lies 0.73 eV below r²SCAN's, and its conduction-band bottom 0.06 eV above r²SCAN's, whose gap is 1.68 eV with the supercell's settings. Unless it is said below, a deep level stays put while those edges move, so its depth changes by that edge's shift.", "The level (+2/0) takes more than one electron at once (negative U), and there the charge +1 lies 0.86 eV higher.", "At a charge of +2, one Al atom nearby moves 1.1 Å away from the site, and then has 1 S at 2.23 Å and 2 Se at 2.33 to 2.37 Å, while one other Al atom moves 1.1 Å away from the site. At a charge of 0, one Cu atom nearby moves 1.2 Å towards the site, and then has 1 Cu at 2.41 Å, 2 Se at 2.54 to 2.72 Å and 2 Al at 2.71 to 2.76 Å, while one other Cu atom moves 1.2 Å towards the site. At a charge of −1, with one unpaired electron and 69% of the atoms' spin on two Al, two Cu and two Se, one Cu atom nearby moves 1.3 Å towards the site, and then has 1 Cu at 2.36 Å, 2 Se at 2.55 to 2.82 Å and 2 Al at 2.63 Å, while one other Cu atom moves 1.3 Å towards the site. At a charge of −2, one Cu atom nearby moves 2.1 Å, into the empty site, and then has 2 Al at 2.31 to 2.38 Å and 1 Cu at 2.38 Å, while one other Cu atom moves 1.2 Å.", "These energies put the crystal 4 meV per atom above its competing phases of other formulas, which is within the functional's error, so it is taken as level with them, which narrows the chemical potentials' range or fixes them.", "At a charge of −1 the defect can capture a hole from the valence-band top, which frees 1.71 eV. The atoms then move, by 2.8 amu^½ Å in mass-weighted distance, and give 0.21 eV to phonons, so the emission peaks at 1.50 eV. Of that relaxation, 0.06 eV is the correction for the cell's size, mostly for the ions' polarisation beyond it. The motion and its forces are only those within the cell. By the forces that set off that motion, the phonons' mean energy is 28 meV, and so the Huang–Rhys factor is 7.5. That makes the band 0.18 eV wide at half its height in the cold, and 0.25 eV at 300 K. The two states' parabolas cross 2.7 eV up, which is the classical barrier to capture without light. Any error in HSE06's gap passes into these energies. Stiff modes rule the phonons' mean energy, so the Huang–Rhys factor is a lower bound. In our tests in GaN, this method's emission peaks were 0.15 to 0.9 eV too low.", "With the Fermi level at the valence-band top, the formation energy is 13.10 eV at a charge of −4. By these runs that charge is never stable, and in a larger cell the defect may not keep it.", "The size correction reaches 2.3 eV, so the energy at a charge of −3 is less sure. The level (+2/0) lies inside r²SCAN's own valence band, and would leave the gap if it moved with that edge to HSE06's. At a charge of −2 it has in effect become Cu on Se's site beside a vacancy of Cu. No barrier to that change was calculated, so a plain vacancy may persist, with other levels. Only the nearest neighbours are listed, so longer bonds may be left out. HSE06 often makes so wide a gap too narrow, by a few tenths of an eV or, in the widest, by over 2 eV, so levels may lie further from one edge or both than is given, and one just inside the true gap may be missed. The edges' error also passes into the formation energies of charged states, and of those with a shallow or localised carrier."]}, "run_times": {"this_property": ["Our DFT code, r²SCAN single point (8 atoms, 60 k-points): 9 s on 4 vCPUs (Intel Xeon).", "Our DFT code, HSE06 single point with band energies (8 atoms, 60 k-points, bands at 2 k-points): 64 s on 16 vCPUs (AMD EPYC).", "Our DFT code, r²SCAN single point with band energies (8 atoms, 135 k-points, bands at 4 k-points): 18 s on 4 vCPUs (Intel Xeon 6975P-C).", "Our DFT code, r²SCAN DFPT Γ-point phonons, permittivity and Born charges with their ground state (8 atoms, 96 k-points, further k-points of its own for the field's response): 1.9 min on 4 vCPUs (AMD EPYC 9R45).", "pydefect, finite-size charge corrections, 25 runs: 2 to 3 s each on 4 vCPUs, summing to 54 s.", "Its runs, timed or not, include those on the perfect crystal, and any on an element, but not those behind its hull of competing phases."]}}